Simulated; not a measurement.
{"formula": "DyAg2In", "space_group": "Fm-3m", "property": "relaxed structure and formation energy", "method": {"name": "r²SCAN", "program": "our DFT code", "known_error": "On compounds of trivalent lanthanides with 4f in the core in our tests, it missed measured volumes by 1.5% and five formation enthalpies by 0.1 eV per atom on average. Its competing phases and elements may have used one too. Put on one zero, their energies agreed within 0.13 meV per atom in nine of ten, but about one magnetic run in fifty ended in another state."}, "notes": ["A learned potential took the relaxation's first steps, and DFT finished it. No distortion of lower symmetry was looked for, except any that an order of spins or orbitals brings, so the crystal may be unstable against one.", "The hull is built from a list of measured and predicted phases of these elements, in the same method. Most of those were relaxed by a learned potential and then loosely by DFT, which in a few left the potential's cell as it was.", "The states at the Fermi level are averaged over about 0.1 eV.", "The formation energy is relative to hcp Dy (taken without spin, though weak 5d moments would lower it by about 20 meV per atom), fcc Ag and tetragonal In.", "Our list of phases has no other structure of this formula, so none was compared.", "Dy is calculated as trivalent, with its 4f electrons held in the core, so their moment and levels are left out. Its PAW file is pslibrary's, regenerated with an added f projector that was set by agreement with VASP.", "Holding 4f in the core leaves false steps in formation energy from one lanthanide to the next. The energy above the hull mostly cancels these steps. A frozen 4f shell overstates the lanthanides' contraction. In our r²SCAN tests against measured cells, insulators' volumes were typically 2% too large with Pr or Nd and 1 to 2% too small with Dy to Tm, against 0.5% too large with Y, La or Lu."], "structure": {"cell": {"a": 6.93}, "sites": [["Dy", "4a", 0, 0, 0], ["Ag", "8c", 0.25, 0.25, 0.25], ["In", "4b", 0.5, 0.5, 0.5]], "relaxed_in": "r²SCAN", "before_relaxation": {"source": "a measured one from the Crystallography Open Database", "space_group": "Fm-3m", "cell": {"a": 6.87}, "sites": [["Dy", "4a", 0, 0, 0], ["Ag", "8c", 0.25, 0.25, 0.25], ["In", "4b", 0.5, 0.5, 0.5]]}}, "values": {"formation_energy_eV_per_atom": -0.424, "energy_above_hull_meV_per_atom": 0, "band_gap_eV": 0.0, "states_at_fermi_level_per_eV_per_atom": 0.33, "unenhanced_sommerfeld_coefficient_mJ_per_K2_per_mol_of_atoms": 0.77, "density_g_per_cm3": 9.84, "volume_Å3_per_atom": 20.8, "magnetic_order_without_4f_moments": "none", "dimensions_of_bonding": 3, "is_polar": false, "nearest_neighbours_Å": {"Ag–In": 3.0, "Dy–Ag": 3.0}, "neighbours": {"Dy": "8 Ag at 3.00 Å and 6 In at 3.47 Å", "Ag": "4 Dy at 3.00 Å, 4 In at 3.00 Å and 6 Ag at 3.47 Å", "In": "8 Ag at 3.00 Å and 6 Dy at 3.47 Å"}, "lowest_mixture_of_other_formulas": [{"formula": "DyAg4In", "space_group": "F-43m", "share_of_atoms": 0.5, "formation_energy_eV_per_atom": -0.259, "structure_is_by_analogy": true}, {"formula": "DyAgIn", "space_group": "P-62m", "share_of_atoms": 0.5, "formation_energy_eV_per_atom": -0.517, "structure_is_by_analogy": true}], "energy_above_that_mixture_meV_per_atom": -36}, "measured": ["Measured at an unlisted temperature: a = 6.870 Å (André et al., Journal of Magnetism and Magnetic Materials, 1992; COD 1509789). The relaxed volume is 2.6% larger.", "Measured: volume 20.27 Å³/atom (diffraction).", "Measured: volume 20.62 Å³/atom (diffraction)."], "notes_on_the_results": {"notes": ["The relaxed crystal is itself among the listed phases, one from the Materials Project, and the Materials Project or the COD lists a sample in its space group.", "No lower state came from starting with parallel spins."]}, "run_times": {"relaxation_and_ground_state": ["Our DFT code, r²SCAN single point, 4 runs (4 atoms): from 5 s to 7 s (both of those: 7×7×7 k-mesh, spin-polarised, light settings) on 4 vCPUs (AMD EPYC), summing to 25 s.", "Our DFT code, r²SCAN relaxation, 2 runs (4 atoms, 4 steps): 7 s (432 k-points) and 12 s (14×14×14 k-mesh) on 4 vCPUs (AMD EPYC).", "Our DFT code, r²SCAN single point with band energies (4 atoms, 8×8×8 k-mesh, bands at 108 k-points): 7 s on 4 vCPUs (AMD EPYC).", "Together these used 3.4 vCPU-minutes."]}}